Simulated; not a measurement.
{"formula": "Hf3CuAu2Zn3", "space_group": "P-62m", "property": "optical response and colour of a metal", "method": {"name": "r²SCAN", "program": "dft", "known_error": "In our tests on 21 metals, its reflectance near 633 nm missed the measured one by 4 percentage points in the median, but by 19 to 28 in copper, TiN and AuAl₂, and in an earlier test by 38 in VN."}, "notes": ["The spectrum is that of independent particles, without local fields or spin–orbit coupling. The free electrons' damping isn't calculated, but taken as 0.1 eV. The transitions between bands are smeared by 0.1 eV, and their lifetimes, which would smooth peaks and dips, are left out.", "A reflectance is a flat surface's at normal incidence, and the colour is that of its mirror reflection in daylight. They and ε are means over polarisations. The film is free-standing and has that mean ε, and the sunlight is AM1.5G. The sphere is far smaller than the wavelength, and a value for a range is a mean over photon energy.", "The lowest plasmon is taken as the first energy at which ε₁ rises through zero with an ε₂ under 2, or under 5 if that zero is sharp. The strongest peak of energy loss can lie far higher. Over 8 eV ε₁ often grazes zero, so the plasmon can be many eV wide, and another zero could have counted. Its energy hasn't been tested against measurement."], "caution": "Some of these results are doubtful; see the notes after them.", "values": {"unscreened_plasma_energy_of_free_electrons_eV": 3.05, "least_unscreened_plasma_energy_over_polarisations_eV": 0.9, "polarisation_of_plasmon_and_onset": "along c", "lowest_plasmon_eV": 13.81, "interband_onset_eV": null, "reflectance_percent": {"450 nm": 49, "550 nm": 57, "633 nm": 60, "650 nm": 60}, "permittivity_at_633_nm": {"ε1": -1.1, "ε2": 26}, "interband_ε2": {"0.5 eV": 47, "0.75 eV": 31, "1 eV": 23, "1.25 eV": 35, "1.5 eV": 31, "2 eV": 25, "3 eV": 13, "5 eV": 9.4}, "plasmonic_quality_−ε1/ε2_at_633_nm": 0.04, "colour_CIELAB": {"L*": 80, "a*": 2, "b*": 7, "C*": 7}, "sunlight_absorbed_by_an_opaque_piece_percent": 43, "daylight_through_a_10_nm_film_percent": 22, "width_of_hyperbolic_range_eV": 0.15, "absorption_of_a_small_sphere_in_water_um2_per_um3": {"400 to 700 nm": 15, "700 to 1350 nm": 3.6}, "mean_interband_ε2_from_800_to_2500_nm": 32}, "structure": {"cell": {"a": 7.158, "c": 3.463}, "sites": [["Hf", "3f", 0.3893, 0, 0], ["Cu", "1a", 0, 0, 0], ["Au", "2d", "1/3", "2/3", 0.5], ["Zn", "3g", 0.7473, 0, 0.5]], "relaxed_in": "r²SCAN", "starting_structure": "a calculated one from the Open Quantum Materials Database"}, "ground_state": {"method": "r²SCAN", "program": "dft", "energy_above_hull_meV_per_atom": 7, "magnetic_order": "none"}, "notes_on_the_results": {"notes": ["The free electrons' plasma energy is 3.05 eV (0.9 across c and 5.1 along c). The plasmon is given for light polarised along c, where the crystal conducts best. That polarisation's ε₁ first rises through zero at 0.88 eV, but with an ε₂ of 18 that is too damped to count as a plasmon. The lowest zero that is sharp, or has little loss, is the plasmon at 13.81 eV.", "Up to 8 eV, the mean ε₂ of the transitions between bands has local peaks of 47 at 0.5 eV and 35 at 1.3 eV. For light polarised along c, the ε₂ of the transitions between bands is already over 1 at 0.3 eV, the lowest energy that is looked at, so no onset is given. A clear window, in which it stays under 1 just above the plasmon, is looked for only where the plasmon lies under 5 eV.", "At 633 nm, by axis, ε is 2.8 + 28i across c and −9.1 + 21i along c. Depending on the polarisation, it reflects 58% across c and 64% along c, a contrast of 6 points.", "The absorption of a small sphere of it in water has no strong, clear peak between 0.5 and 5 eV, but rises to 45 μm² per μm³ by 5 eV. The sphere's plasmon needs ε₁ near −3.5 and a small ε₂.", "From 0.3 eV, the lowest energy that is looked at, to 0.45 eV the crystal is hyperbolic: ε₁ is negative for one polarisation and positive for another, and in both larger in size than ε₂. The loss matters least at 0.35 eV, where ε is 80 + 35i across c and −171 + 75i along c. Its upper end is set by the positive ε₁, and just beyond it ε is 61 + 63i across c.", "r²SCAN puts the filled d bands of Au too high, so any transitions from them begin too low, in a true metal by some tenths of an eV. Its free electrons move almost only along one direction. Such a metal often opens a gap by a Peierls distortion, which needs a larger cell or less symmetry than the relaxation allows."]}, "run_times": {"this_property": ["r²SCAN single point with independent-particle optics (9 atoms, 468 k-points, 148 bands, k·p interpolation between the k-points): 1.9 min on 4 vCPUs (AMD EPYC)."]}}